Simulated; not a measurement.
{"material": "A free film of polar orthorhombic (Pca2₁) HfO2 with (100) faces, 6 layers of cations thick, in a 1×2 cell, at its crystal's own lattice, bare, doped with 1 × (1 Be for Hf and 1 O vacancy) in the cell", "series": ["A free film of polar orthorhombic (Pca2₁) HfO2 with (100) faces, 6 layers of cations thick, in a 1×2 cell, at its crystal's own lattice, bare, doped with 1 × (a dopant's neutral group) in the cell. What changes is the dopant.", "A free film of HfO2, 6 layers of cations thick, with 4 in each, at its crystal's own lattice, doped with 1 × (1 Be for Hf and 1 O vacancy) in the cell. What changes is the phase and its face.", "A free film of a compound in the phase polar orthorhombic (Pca2₁) with (100) faces, 6 layers of cations thick, in a 1×2 cell, at its crystal's own lattice, bare, doped with 1 × (1 Be for the host's cation and 1 O vacancy) in the cell. What changes is the compound."], "method": "Plane-wave PAW DFT in VASP 6.6.1, with static nuclei and a 600 eV cutoff, on a neutral periodic film of Hf23BeO47 with 14 Å of vacuum and a dipole correction. It was cut from the crystal's r²SCAN+rVV10 structure (indexed on a cell of 5.225, 5.015 and 5.038 Å at 90.0°, 90.0° and 90.0°), with a face of 5.015 × 10.076 Å at 90.0°. Energies are on a 2×1 k-mesh that is shifted off Γ. Levels are on a 2×1 one with Γ, which can miss a band's edge, and so are HSE06's energies, as differences from r²SCAN+rVV10's. One-shot HSE06 is HSE06's energy and levels on r²SCAN+rVV10's orbitals, without self-consistency. There is no vibrational energy, substrate or electrode. The cell has 24 cation sites, 4 in each layer, so the dopants aren't dilute. At each depth the learned potential PET-MAD, with an electrostatic term of ours, searched their sites and surroundings, from the undoped film's r²SCAN+rVV10 structure. The dopants stay in the named layers of cations, or for an anion beside them, and anything that only balances their charge may lie about a layer further. The middle is only 2 layers under a face's, so it isn't the bulk. It is both central layers, which dopants may share, so the sign of the vacuum's step there can depend on which the search took. r²SCAN+rVV10 relaxed the lowest few, with every atom free and steps from PET-MAD, and the other functionals' values are single points on the lowest that keeps the phase, or failing that the lowest. For the solution energy the undoped film takes up 1 cation of wurtzite BeO and gives off 1 cation of monoclinic HfO2. By our own mark, a doped film keeps its phase if the bonds of the half of its cations that lie furthest from the dopants are, as vectors, within 0.16 Å of the undoped film's on average.", "known_errors": ["r²SCAN+rVV10's segregation energies, against 4 estimated from annealed surfaces (Y in ZrO2 and Al2O3, Ca in MgO and Mg in Al2O3): 143% off on average (our mark is 50%), and 3 are too large in size; 4 of 4 have the right sign. This missed our marks. Their trends across dopants, and the solution energies, are unchecked.", "The crystals' ionisation energies in HSE06, one-shot or self-consistent, against 9 from photoemission on oxides and GaN: 7% off on average (our mark is 10%), and 3 are too large in size; the changes between them are 71% off (mark 50%), and 24 of 27 go the right way. This missed our marks.", "A search with twice the effort, from another seed, found a lower form, by over 0.05 eV a cell, in 3 of 35 of the dopants' depths that keep their phase. The largest gain was 1.05 eV a cell, or 70% of their mean solution energy.", "In PBEsol, Quantum ESPRESSO's energies for each area differ from VASP's by 1.1% on average, in 82 of our bare films.", "On average over the 348 of our bare HfO2 films that had both, one-shot HSE06 differs from self-consistent HSE06 by 0.3% in the energy for each area, +0.05 eV (+0.6%) in the ionisation energy and +0.13 eV (+2.5%) in the gap.", "Another code, our DFT code, with its own PAW files, puts the polar, antipolar and tetragonal crystals' r²SCAN+rVV10 energies over the monoclinic's within 2.1 meV per cation of VASP's, and within 3.5%.", "A dopant's own empty level may be further off. One-shot gaps are wider than self-consistent ones by 10% in TiO2, 32% in CeO2, and within 5% of them in our other compounds that had both.", "A doped film often has several nearly tied forms, and which is lowest can change the vacuum's step by 1 eV, or as much as its whole size."], "doubts": ["Some of these results are doubtful; see the notes after them."], "thickness_at_the_crystal's_density_nm": 1.57, "segregation_energy_eV_per_Be": {"about": "The film's energy with the dopants there, over that with them in its middle.", "in the top layer": {"r²SCAN+rVV10": -2.024, "r²SCAN": -1.856, "PBEsol": -1.76, "LDA": -1.897, "one-shot HSE06": -1.758, "methods_agree_on_the_sign": "yes"}, "in the second layer": {"r²SCAN+rVV10": -0.699, "r²SCAN": -0.679, "PBEsol": -0.731, "LDA": -0.793, "one-shot HSE06": -0.788, "methods_agree_on_the_sign": "yes"}}, "about_the_edges": "Against the vacuum beside each face. The film's own edges are its last filled and first empty levels, wherever in the film they lie.", "the_undoped_film's_own_edges_eV": {"r²SCAN+rVV10": {"top": {"ionisation_energy": 7.66, "electron_affinity": 3.38}, "bottom": {"ionisation_energy": 7.66, "electron_affinity": 3.38}, "gap": 4.29}, "one-shot HSE06": {"top": {"ionisation_energy": 8.44, "electron_affinity": 2.91}, "bottom": {"ionisation_energy": 8.43, "electron_affinity": 2.9}, "gap": 5.53}}, "about_the_sites": "Coordinations are Hoppe's effective ones, with their weighted bond lengths, and charges are Bader's. A vacancy's place is the undoped film's O site that is left over when the others are paired with the doped film's anions. Those often move so that two or more sites share the vacancy, and another of them, a few Å away, could then as well have been given.", "with_the_dopants": {"in the top layer": {"search": "PET-MAD relaxed 579 starts, of which 48 left the phase, and r²SCAN+rVV10 relaxed 2. Of PET-MAD's starts, 7 came from the forms that like dopants or hosts take. The others ended -0.25 (out of the phase) eV from this one.", "r²SCAN+rVV10_change_in_the_bonds_far_from_them_A": 0.01, "that_change_in_each_layer_from_the_top_A": [0.6, 0.17, 0.03, 0.01, 0.01, 0.0], "solution_energy_eV_per_Be": {"r²SCAN+rVV10": 0.283, "r²SCAN": 0.268, "PBEsol": 0.2, "LDA": 0.212, "one-shot HSE06": 0.251, "methods_agree_on_the_sign": "yes"}, "change_from_the_undoped_film_in_the_top's_vacuum_over_the_bottom's_eV": {"r²SCAN+rVV10": 0.04, "r²SCAN": 0.05, "PBEsol": 0.03, "LDA": 0.03}, "the_film's_own_edges_eV": {"r²SCAN+rVV10": {"top": {"ionisation_energy": 7.51, "electron_affinity": 3.42}, "bottom": {"ionisation_energy": 7.46, "electron_affinity": 3.37}, "gap": 4.09}, "one-shot HSE06": {"top": {"ionisation_energy": 8.27, "electron_affinity": 2.95}, "bottom": {"ionisation_energy": 8.22, "electron_affinity": 2.9}, "gap": 5.32}}, "r²SCAN+rVV10_sites": [{"what": "Be", "depth_under_the_top_layer_A": 0.24, "coordination": 3.1, "bond_A": 1.626, "bader_charge_e": 1.74}, {"what": "O vacancy", "depth_under_the_top_layer_A": -1.2, "distances_to_those_before_A": [3.11]}]}, "in the second layer": {"search": "PET-MAD relaxed 718 starts, of which 205 left the phase, and r²SCAN+rVV10 relaxed 6. Of PET-MAD's starts, 11 came from the forms that like dopants or hosts take. The others ended +0.01, +0.10 (out of the phase), +0.33, +0.42 and +0.43 eV from this one.", "r²SCAN+rVV10_change_in_the_bonds_far_from_them_A": 0.16, "that_change_in_each_layer_from_the_top_A": [0.69, 0.69, 0.7, 0.22, 0.07, 0.04], "solution_energy_eV_per_Be": {"r²SCAN+rVV10": 1.608, "r²SCAN": 1.444, "PBEsol": 1.23, "LDA": 1.316, "one-shot HSE06": 1.222, "methods_agree_on_the_sign": "yes"}, "change_from_the_undoped_film_in_the_top's_vacuum_over_the_bottom's_eV": {"r²SCAN+rVV10": 0.18, "r²SCAN": 0.18, "PBEsol": 0.14, "LDA": 0.15}, "the_film's_own_edges_eV": {"r²SCAN+rVV10": {"top": {"ionisation_energy": 7.87, "electron_affinity": 3.56}, "bottom": {"ionisation_energy": 7.67, "electron_affinity": 3.37}, "gap": 4.3}, "one-shot HSE06": {"top": {"ionisation_energy": 8.64, "electron_affinity": 3.08}, "bottom": {"ionisation_energy": 8.45, "electron_affinity": 2.89}, "gap": 5.56}}, "r²SCAN+rVV10_sites": [{"what": "Be", "depth_under_the_top_layer_A": 3.1, "coordination": 3.9, "bond_A": 1.672, "bader_charge_e": 1.74}, {"what": "O vacancy", "depth_under_the_top_layer_A": 1.45, "distances_to_those_before_A": [2.79]}]}, "in the middle": {"search": "PET-MAD relaxed 581 starts, of which 437 left the phase, and r²SCAN+rVV10 relaxed 2. Of PET-MAD's starts, 9 came from the forms that like dopants or hosts take. The others ended -0.37 (out of the phase) eV from this one.", "r²SCAN+rVV10_change_in_the_bonds_far_from_them_A": 0.15, "that_change_in_each_layer_from_the_top_A": [0.05, 0.09, 0.27, 0.78, 0.47, 0.38], "solution_energy_eV_per_Be": {"r²SCAN+rVV10": 2.307, "r²SCAN": 2.124, "PBEsol": 1.961, "LDA": 2.109, "one-shot HSE06": 2.01, "methods_agree_on_the_sign": "yes"}, "change_from_the_undoped_film_in_the_top's_vacuum_over_the_bottom's_eV": {"r²SCAN+rVV10": 0.16, "r²SCAN": 0.16, "PBEsol": 0.14, "LDA": 0.14}, "the_film's_own_edges_eV": {"r²SCAN+rVV10": {"top": {"ionisation_energy": 7.68, "electron_affinity": 3.51}, "bottom": {"ionisation_energy": 7.52, "electron_affinity": 3.35}, "gap": 4.16}, "one-shot HSE06": {"top": {"ionisation_energy": 8.45, "electron_affinity": 3.05}, "bottom": {"ionisation_energy": 8.29, "electron_affinity": 2.88}, "gap": 5.41}}, "r²SCAN+rVV10_sites": [{"what": "Be", "depth_under_the_top_layer_A": 7.33, "coordination": 3.9, "bond_A": 1.672, "bader_charge_e": 1.74}, {"what": "O vacancy", "depth_under_the_top_layer_A": 8.99, "distances_to_those_before_A": [2.79]}]}}, "r²SCAN+rVV10_structure_with_the_dopants_in_the_top_layer": {"cell_A": [[5.015, 0.0, 0.0], [0.0, 10.076, 0.0], [0.0, 0.0, 29.3]], "fractional_positions": {"O": "0.4622 0.4916 0.7610; 0.0508 0.7706 0.7541; 0.9663 0.2699 0.7473; 0.9272 0.5311 0.6997; 0.9838 0.0502 0.6978; 0.5316 0.7347 0.6948; 0.4138 0.2406 0.6859; 0.5242 0.9745 0.6713; 0.4489 0.4968 0.6706; 0.9989 0.7780 0.6611; 0.9202 0.2914 0.6596; 0.0538 0.5428 0.6086; 0.0596 0.0487 0.6081; 0.5424 0.7491 0.5967; 0.5297 0.2467 0.5936; 0.5298 0.4973 0.5845; 0.5321 0.0002 0.5822; 0.0674 0.7992 0.5689; 0.0587 0.2973 0.5683; 0.9322 0.5493 0.5196; 0.9329 0.0476 0.5186; 0.4632 0.7473 0.5049; 0.4610 0.2485 0.5033; 0.4606 0.4977 0.4947; 0.4635 0.9979 0.4938; 0.9320 0.2985 0.4793; 0.9334 0.7979 0.4792; 0.0589 0.5475 0.4297; 0.0600 0.0470 0.4293; 0.5316 0.7478 0.4154; 0.5308 0.2480 0.4147; 0.5281 0.4971 0.4032; 0.5287 0.9971 0.4028; 0.0582 0.7951 0.3901; 0.0569 0.2947 0.3901; 0.9463 0.5382 0.3385; 0.9465 0.0380 0.3382; 0.4723 0.7462 0.3275; 0.4716 0.2464 0.3272; 0.4763 0.4947 0.3088; 0.4764 0.9948 0.3087; 0.9526 0.7803 0.3008; 0.9522 0.2803 0.3008; 0.0021 0.5097 0.2456; 0.0021 0.0095 0.2454; 0.4908 0.7423 0.2392; 0.4908 0.2424 0.2390", "Hf": "0.2546 0.6175 0.7259; 0.6869 0.3745 0.7208; 0.8235 0.8724 0.7126; 0.7316 0.6155 0.6412; 0.7257 0.1217 0.6404; 0.2528 0.3668 0.6284; 0.2792 0.8840 0.6264; 0.2608 0.6219 0.5508; 0.2615 0.1242 0.5483; 0.7283 0.3735 0.5388; 0.7369 0.8719 0.5382; 0.7305 0.6226 0.4603; 0.7319 0.1234 0.4594; 0.2635 0.8723 0.4489; 0.2620 0.3725 0.4488; 0.2579 0.6240 0.3699; 0.2584 0.1238 0.3695; 0.7348 0.8719 0.3591; 0.7335 0.3720 0.3590; 0.7380 0.6262 0.2771; 0.7380 0.1262 0.2769; 0.2545 0.3694 0.2709; 0.2543 0.8695 0.2709", "Be": "0.1145 0.1957 0.7087"}}, "notes_on_the_results": {"doubts": ["The film with the dopants in the top layer is only metastable. Another, in which the bonds far from them change by 0.38 Å, lies 0.25 eV a cell lower in r²SCAN+rVV10. No barrier towards the lower film was calculated, so this one may only rest on a shoulder on the way there.", "PET-MAD hasn't shown that the film with the dopants in the second layer returns to its phase with the host's own atoms put back, so its values may include a lasting rearrangement of the host.", "The film with the dopants in the middle is only metastable. Another, in which the bonds far from them change by 0.43 Å, lies 0.37 eV a cell lower in r²SCAN+rVV10. No barrier towards the lower film was calculated, so this one may only rest on a shoulder on the way there.", "PET-MAD hasn't shown that the film with the dopants in the middle returns to its phase with the host's own atoms put back, so its values may include a lasting rearrangement of the host.", "With the dopants in the middle, the bonds of a face's layer change by 0.38 Å, though the film passes our mark, so the values that count from it include that rearrangement.", "The undoped film may have such a lower form too, whether or not its own record has found one, so this doesn't show that the dopants cause it."]}, "run_times": ["a crystal's r²SCAN+rVV10 relaxation in VASP, with steps from PET-MAD, 2 runs (4 to 12 atoms): 88 to 430 s each on 8 vCPUs (AMD EPYC).", "a search of the faces with the learned potential PET-MAD, 4 runs (36 to 72 atoms): 100 to 260 s each on 16 vCPUs (AMD EPYC, Intel Xeon).", "a film's r²SCAN+rVV10 relaxation in VASP, with steps from PET-MAD, 14 runs (36 to 72 atoms): 688 to 1,812 s each on 16 vCPUs (AMD EPYC, Intel Xeon).", "a search of the dopants' sites with the learned potential PET-MAD, 12 runs (71 atoms): 196 to 1,269 s each on 32 vCPUs (AMD EPYC, Intel Xeon).", "a search of the dopants' sites with the learned potential PET-MAD, 5 runs (71 atoms): 45 to 222 s each on 8 vCPUs (AMD EPYC, Intel Xeon).", "a film's single points in VASP, in r²SCAN+rVV10, r²SCAN, PBEsol and the LDA, with Bader's charges by critic2, 4 runs (71 to 72 atoms): 1,106 to 1,679 s each on 16 vCPUs (AMD EPYC, Intel Xeon).", "a film's one-shot HSE06 single point in VASP, after one in r²SCAN+rVV10, 4 runs (71 to 72 atoms): 673 to 1,198 s each on 16 vCPUs (AMD EPYC, Intel Xeon).", "a crystal's single points in VASP, in r²SCAN+rVV10, r²SCAN, PBEsol and the LDA, with Bader's charges by critic2, 2 runs (4 to 24 atoms): 53 to 468 s each on 8 vCPUs (AMD EPYC).", "a crystal's one-shot HSE06 single point in VASP, after one in r²SCAN+rVV10, 3 runs (4 to 24 atoms): 38 to 284 s each on 8 vCPUs (AMD EPYC).", "a crystal's r²SCAN+rVV10 relaxation in VASP, with steps from PET-MAD (12 atoms): 473 s on 16 vCPUs (AMD EPYC).", "a crystal's single points in VASP, in r²SCAN+rVV10, r²SCAN, PBEsol and the LDA, with Bader's charges by critic2 (12 atoms): 176 s on 16 vCPUs (AMD EPYC)."]}